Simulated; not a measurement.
{"formula": "CoS", "space_group": "P4/m", "property": "Bader charges", "method": {"name": "r²SCAN, with Bader's analysis of the density", "program": "our DFT code", "known_error": "In our tests on over 100 crystals, our DFT code's and VASP's mean charges of an element differed by 0.01 e in the median, and by about 0.3 e at most, in perchlorates, where our DFT code's match a calculation with all the electrons."}, "notes": ["A Bader charge is not an oxidation state: in a salt it's usually smaller, and in an alloy it also counts how the atoms share the space.", "Our own script averages the atoms' charges, and gives any maximum of the density on a bond between two like atoms of a non-metal or metalloid to those atoms.", "The remaining notes are on the crystal's structure and ground state.", "r²SCAN's large moments can open a gap in a chalcogenide or pnictide of Fe, Co or Ni that is really a metal, as FeSe is, though a real gap may also be over twice as wide.", "r²SCAN can choose the wrong magnetic order, or give one to a crystal that really has none."], "caution": "The crystal's structure or ground state is in some doubt; see the notes after the results.", "structure": {"cell": {"a": 9.886, "c": 3.701}, "sites": [["Co", "4j", 0.0714, 0.3827, 0], ["Co", "4k", 0.1174, 0.714, 0.5], ["S", "4j", 0.1619, 0.59, 0], ["S", "4k", 0.1106, 0.2594, 0.5]], "relaxed_in": "r²SCAN", "starting_structure": "a calculated one from the Alexandria database"}, "values": {"mean_charges_e": {"Co": 0.85, "S": -0.85}, "mean_basin_volumes_Å3": {"Co": 12.6, "S": 26.7}}, "ground_state": {"method": "r²SCAN", "program": "our DFT code", "energy_above_hull_meV_per_atom": 147, "magnetic_order": "antiferromagnetic"}, "notes_on_the_results": {"notes": ["The basins leave out 13% of the cell, where the density is under 0.001 electrons per bohr³.", "The remaining notes are on the crystal's structure and ground state.", "The crystal lies 147 meV per atom above another structure of this formula, one from our own calculations in space group F-43m.", "Another structure of this formula, one from the Materials Project in space group P6_3/mmc, lies 8 meV per atom below the crystal.", "In its magnetic order, a distortion shifts atoms by up to 0.04 Å, which is averaged out in the structure that is given."]}, "run_times": {"this_property": ["Our DFT code, r²SCAN single point with Bader charges (32 atoms, 81 k-points, spin-polarised): 2.7 min on 16 vCPUs (Intel Xeon)."]}}